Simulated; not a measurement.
{"formula": "BaCaCuF6", "space_group": "Imma", "property": "surface energy and band edges", "of": {"face": "(1 0 1)", "terminations": ["2 F, with Ba at 0.09 Å beneath it as cut", "F, with 2 F at 0.34 Å beneath it as cut"]}, "method": {"name": "r²SCAN on a slab", "program": "dft"}, "notes": ["The cut breaks 8.8 Ba–F (2.70 to 2.85 Å), 4.4 Ca–F (2.25 to 2.29 Å) and 4.4 Cu–F (1.93 Å) bonds per nm², for the two new faces together.", "The slab's two sides differ, so its energy and stress are their means, and any pair of numbers is in the order of the terminations.", "The slab is bare and stoichiometric. A learned potential (PET-OMat) chose its cut and starting positions, from which r²SCAN relaxed it, with its middle held.", "The remaining notes are on the crystal's structure and ground state.", "r²SCAN can choose the wrong magnetic order, or give one to a crystal that really has none."], "caution": "Some of these results are doubtful; see the notes after them.", "structure": {"cell": {"a": 7.209, "b": 7.352, "c": 9.963}, "sites": [["Ba", "4e", 0, 0.25, 0.664], ["Ca", "4c", 0.25, 0.25, 0.25], ["Cu", "4a", 0, 0, 0], ["F", "4e", 0, 0.25, 0.1148], ["F", "4e", 0, 0.25, 0.3924], ["F", "16j", 0.1893, 0.0507, 0.868]], "relaxed_in": "r²SCAN", "starting_structure": "a calculated one from the Alexandria database", "slab": {"atoms": 54, "thickness_A": 17.5, "surface_cell": {"a": 7.16, "b": 7.16, "gamma": 118.3}}}, "values": {"mean_surface_energy_J_per_m2": null, "ionisation_energy_eV": null, "electron_affinity_eV": null}, "ground_state": {"method": "r²SCAN", "program": "dft", "energy_above_hull_meV_per_atom": 69, "magnetic_order": "antiferromagnetic"}, "notes_on_the_results": {"notes": ["More than 3.5 Å below the face, neighbouring atoms move 0.8 Å against each other as the slab relaxes, so it may no longer be a piece of this crystal. So its figures are unreliable, and none is given as a value.", "The remaining notes are on the crystal's structure and ground state.", "Without a U, the gap in r²SCAN of a compound with moments on an open d shell can be several times too narrow."], "on_the_method": {"known_error": "None applies, since it gives no value."}}, "run_times": {"this_property": ["The learned potential PET-OMat, first guess at the structure, which DFT may not use (18 atoms): 9 s on 4 vCPUs (AMD EPYC).", "The learned potential PET-OMat, screening and relaxations of candidate slabs, 3 runs (at most 96 atoms): from 3.5 min (1 face) to 13 min (12 faces) on 16 vCPUs, summing to 21 min.", "r²SCAN single point, 17 runs (spin-polarised): from 22 s (18 atoms, 63 k-points) to 10 min (90 atoms, 12 k-points, cell with vacuum) on 16 vCPUs (Intel Xeon), summing to 47 min.", "r²SCAN single point (18 atoms, 45 k-points, spin-polarised): 36 s on 4 vCPUs (Intel Xeon).", "r²SCAN relaxation in a fixed cell, 7 runs (spin-polarised, cell with vacuum): from 1.7 min (54 atoms, 6 k-points, 8 steps) to 14 min (54 atoms, 16 k-points, 13 steps) on 16 vCPUs (Intel Xeon), summing to 46 min.", "r²SCAN single point with band energies, 3 runs (spin-polarised, cell with vacuum): from 4.4 min (54 atoms, 16 k-points, bands at 20 k-points) to 9.7 min (108 atoms, 12 k-points, bands at 14 k-points) on 16 vCPUs (Intel Xeon), summing to 22 min.", "r²SCAN single point with band energies (18 atoms, 3×3×3 k-mesh, bands at 1 k-point, spin-polarised): 24 s on 4 vCPUs (Intel Xeon).", "HSE06 single point with band energies (18 atoms, 3×3×3 k-mesh, bands at 3 k-points, spin-polarised): 53 s on 16 vCPUs (Intel Xeon).", "HSE06 single point (54 atoms, 6 k-points, spin-polarised, cell with vacuum): 7.2 min on 16 vCPUs (Intel Xeon).", "Together these used 38 vCPU-hours.", "These runs were for 4 cuts of its faces together."]}}